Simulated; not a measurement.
{"series": "the step H in the O vacancy → the vacancy + H on a nearby anion, in a cell of charge +1, at the O vacancy of amorphous Al₂O₃ in a stack of amorphous Al₂O₃ on amorphous InGaZn₄O₇, by its depth at interface 2, amorphous InGaZn₄O₇ over amorphous Al₂O₃", "what_changes": "its depth, and with it the local bonds and strain, which differ from site to site", "about": "These values are gathered from the members' own records, and the series may have further members that aren't given here. A pair of members is compared in the methods that have both. The methods disagree on it if two put it in opposite orders, each by more than any stated margin, and it's otherwise too close to tell if one is within that margin. Signs are counted likewise. A percentage is null where the mean size is within the margin. Agreement between methods doesn't show that they're right.", "quantities": [{"quantity": "the barrier from the start, in eV", "methods_and_checks": ["Plane-wave PAW DFT, with waves that fade out about a cutoff of 510 eV and end at 561, the one k-point (¼, ¼, ¼) and 0.01 eV of Gaussian smearing. A learned potential proposed each route, and r²SCAN and HSE06 each relaxed its ends and its elastic band, unless a member's note says otherwise. The other hybrids are single points on HSE06's path, and the other functionals on r²SCAN's. Each member has its own lowest route, so the partner atoms can differ, as well as what the series changes. A route has a start and an end. Each is this route's own local minimum, with the reactants or the products side by side, and their lowest form can lie well under it. Against 10 measured activation energies of H₂'s reaction with dangling bonds and of the H's loss, with zero-point terms, HSE06 was 0.35 eV off on average (16% of their size). That missed our marks, but beat predicting no change between like cases. The others' mean misses were: HISS 0.36 eV (17%), r²SCAN 0.39 eV (18%). At the Si and Ge of a channel, its barriers counted from H₂ in the gas were on average 0.33 eV too low (21%), and its energies to free an H atom 0.48 eV too high (18%). Some of the measured barriers count from H₂ dissolved in the oxide, which could move that first error by 0.1 eV (6%) either way. Those are all in Si, SiGe, SiC or SiO₂, and no other material's, passivant's or step's energy was checked."], "members": [{"member": "at a depth of 0.4 Å (O109, which was bonded to two Al and one In)", "note": "The two paths differ in whether In20–Al189 changes, so some of the functionals' spread may come from that.", "HSE06": 1.29, "HISS": 1.41, "r²SCAN": 1.32}, {"member": "at a depth of 1.3 Å (O135, which was bonded to two Al and one In)", "note": "In r²SCAN another route's end, with the products placed otherwise, lies 0.31 eV under this one's, so the barrier from there is that much higher.", "HSE06": 1.8, "HISS": 2.06, "r²SCAN": 1.81}, {"member": "at a depth of 2.1 Å (O129, which was bonded to three Al)", "note": "In r²SCAN another route's start, with the reactants placed otherwise, lies 0.21 eV under this one's, so the barrier from there is that much higher.", "HSE06": 1.21, "HISS": 1.44, "r²SCAN": 1.2}, {"member": "at a depth of 5.1 Å (O210, which was bonded to three Al)", "note": "In HSE06 and r²SCAN an atom over 5 Å away moves by over 0.4 Å between the ends, so the energies may include a change in the stack itself.", "HSE06": 2.48, "HISS": 2.78, "r²SCAN": 2.5}], "agreement": {"margin": 0.05, "all methods": {"on_each_member's_sign": {"agree": 4, "disagree": 0}, "on_each_pair's_order": {"agree": 5, "disagree": 0, "too_close_to_tell": 1}}, "HISS against HSE06": {"on_each_member's_sign": {"agree": 4, "disagree": 0}, "on_each_pair's_order": {"agree": 5, "disagree": 0, "too_close_to_tell": 1}, "mean_difference": 0.227, "mean_absolute_difference_as_percent_of_the_mean_size": 13.4, "mean_absolute_difference_in_changes_between_members_as_percent_of_their_mean_size": 13.2}, "r²SCAN against HSE06": {"on_each_member's_sign": {"agree": 4, "disagree": 0}, "on_each_pair's_order": {"agree": 6, "disagree": 0}, "mean_difference": 0.0125, "mean_absolute_difference_as_percent_of_the_mean_size": 1.0, "mean_absolute_difference_in_changes_between_members_as_percent_of_their_mean_size": 3.0}}}, {"quantity": "the reverse barrier, in eV", "methods_and_checks": ["Plane-wave PAW DFT, with waves that fade out about a cutoff of 510 eV and end at 561, the one k-point (¼, ¼, ¼) and 0.01 eV of Gaussian smearing. A learned potential proposed each route, and r²SCAN and HSE06 each relaxed its ends and its elastic band, unless a member's note says otherwise. The other hybrids are single points on HSE06's path, and the other functionals on r²SCAN's. Each member has its own lowest route, so the partner atoms can differ, as well as what the series changes. A route has a start and an end. Each is this route's own local minimum, with the reactants or the products side by side, and their lowest form can lie well under it. Against 10 measured activation energies of H₂'s reaction with dangling bonds and of the H's loss, with zero-point terms, HSE06 was 0.35 eV off on average (16% of their size). That missed our marks, but beat predicting no change between like cases. The others' mean misses were: HISS 0.36 eV (17%), r²SCAN 0.39 eV (18%). At the Si and Ge of a channel, its barriers counted from H₂ in the gas were on average 0.33 eV too low (21%), and its energies to free an H atom 0.48 eV too high (18%). Some of the measured barriers count from H₂ dissolved in the oxide, which could move that first error by 0.1 eV (6%) either way. Those are all in Si, SiGe, SiC or SiO₂, and no other material's, passivant's or step's energy was checked."], "members": [{"member": "at a depth of 0.4 Å (O109, which was bonded to two Al and one In)", "note": "The two paths differ in whether In20–Al189 changes, so some of the functionals' spread may come from that.", "HSE06": 0.75, "HISS": 0.79, "r²SCAN": 0.63}, {"member": "at a depth of 1.3 Å (O135, which was bonded to two Al and one In)", "note": "In r²SCAN another route's end, with the products placed otherwise, lies 0.31 eV under this one's, so the barrier from there is that much higher.", "HSE06": 0.27, "HISS": 0.35, "r²SCAN": 0.18}, {"member": "at a depth of 2.1 Å (O129, which was bonded to three Al)", "note": "In r²SCAN another route's start, with the reactants placed otherwise, lies 0.21 eV under this one's, so the barrier from there is that much higher.", "HSE06": 1.2, "HISS": 1.3, "r²SCAN": 1.06}, {"member": "at a depth of 5.1 Å (O210, which was bonded to three Al)", "note": "In HSE06 and r²SCAN an atom over 5 Å away moves by over 0.4 Å between the ends, so the energies may include a change in the stack itself.", "HSE06": 1.07, "HISS": 1.08, "r²SCAN": 0.95}], "agreement": {"margin": 0.05, "all methods": {"on_each_member's_sign": {"agree": 4, "disagree": 0}, "on_each_pair's_order": {"agree": 6, "disagree": 0}}, "HISS against HSE06": {"on_each_member's_sign": {"agree": 4, "disagree": 0}, "on_each_pair's_order": {"agree": 6, "disagree": 0}, "mean_difference": 0.0575, "mean_absolute_difference_as_percent_of_the_mean_size": 7.0, "mean_absolute_difference_in_changes_between_members_as_percent_of_their_mean_size": 10.0}, "r²SCAN against HSE06": {"on_each_member's_sign": {"agree": 4, "disagree": 0}, "on_each_pair's_order": {"agree": 6, "disagree": 0}, "mean_difference": -0.118, "mean_absolute_difference_as_percent_of_the_mean_size": 14.3, "mean_absolute_difference_in_changes_between_members_as_percent_of_their_mean_size": 4.8}}}, {"quantity": "the reaction energy, in eV", "methods_and_checks": ["Plane-wave PAW DFT, with waves that fade out about a cutoff of 510 eV and end at 561, the one k-point (¼, ¼, ¼) and 0.01 eV of Gaussian smearing. A learned potential proposed each route, and r²SCAN and HSE06 each relaxed its ends and its elastic band, unless a member's note says otherwise. The other hybrids are single points on HSE06's path, and the other functionals on r²SCAN's. Each member has its own lowest route, so the partner atoms can differ, as well as what the series changes. A route has a start and an end. Each is this route's own local minimum, with the reactants or the products side by side, and their lowest form can lie well under it. Against 10 measured activation energies of H₂'s reaction with dangling bonds and of the H's loss, with zero-point terms, HSE06 was 0.35 eV off on average (16% of their size). That missed our marks, but beat predicting no change between like cases. The others' mean misses were: HISS 0.36 eV (17%), r²SCAN 0.39 eV (18%). At the Si and Ge of a channel, its barriers counted from H₂ in the gas were on average 0.33 eV too low (21%), and its energies to free an H atom 0.48 eV too high (18%). Some of the measured barriers count from H₂ dissolved in the oxide, which could move that first error by 0.1 eV (6%) either way. Those are all in Si, SiGe, SiC or SiO₂, and no other material's, passivant's or step's energy was checked."], "members": [{"member": "at a depth of 0.4 Å (O109, which was bonded to two Al and one In)", "note": "The two paths differ in whether In20–Al189 changes, so some of the functionals' spread may come from that.", "HSE06": 0.54, "HISS": 0.62, "r²SCAN": 0.69}, {"member": "at a depth of 1.3 Å (O135, which was bonded to two Al and one In)", "note": "In r²SCAN another route's end, with the products placed otherwise, lies 0.31 eV under this one's, so the barrier from there is that much higher.", "HSE06": 1.53, "HISS": 1.7, "r²SCAN": 1.62}, {"member": "at a depth of 2.1 Å (O129, which was bonded to three Al)", "note": "In r²SCAN another route's start, with the reactants placed otherwise, lies 0.21 eV under this one's, so the barrier from there is that much higher.", "HSE06": 0.01, "HISS": 0.14, "r²SCAN": 0.14}, {"member": "at a depth of 5.1 Å (O210, which was bonded to three Al)", "note": "In HSE06 and r²SCAN an atom over 5 Å away moves by over 0.4 Å between the ends, so the energies may include a change in the stack itself.", "HSE06": 1.41, "HISS": 1.7, "r²SCAN": 1.55}], "agreement": {"margin": 0.05, "all methods": {"on_each_member's_sign": {"agree": 3, "disagree": 0, "too_close_to_tell": 1}, "on_each_pair's_order": {"agree": 5, "disagree": 0, "too_close_to_tell": 1}}, "HISS against HSE06": {"on_each_member's_sign": {"agree": 3, "disagree": 0, "too_close_to_tell": 1}, "on_each_pair's_order": {"agree": 5, "disagree": 0, "too_close_to_tell": 1}, "mean_difference": 0.167, "mean_absolute_difference_as_percent_of_the_mean_size": 19.2, "mean_absolute_difference_in_changes_between_members_as_percent_of_their_mean_size": 12.3}, "r²SCAN against HSE06": {"on_each_member's_sign": {"agree": 3, "disagree": 0, "too_close_to_tell": 1}, "on_each_pair's_order": {"agree": 6, "disagree": 0}, "mean_difference": 0.128, "mean_absolute_difference_as_percent_of_the_mean_size": 14.6, "mean_absolute_difference_in_changes_between_members_as_percent_of_their_mean_size": 3.5}}}]}